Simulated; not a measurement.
{"formula": "Zr3Pd4Sb4", "space_group": "I-42m", "property": "effective masses", "method": {"name": "r²SCAN without spin–orbit coupling or phonons, as the bare bands' conductivity masses, averaged over each edge's carriers at 300 K", "program": "The DFT code and BoltzTraP2 26.3.1", "known_error": "In our tests against HSE06 with spin–orbit coupling, r²SCAN's mean masses were 8% off for the electrons of 12 semiconductors and 13% off for the holes of nine, which were mostly too light."}, "notes": ["A carrier's mass is the harmonic mean over directions.", "The distance to the next band is the least at one k-point, among the states within 0.1 eV of the edge.", "Spin–orbit coupling on its heavy atoms can change the masses markedly.", "Coordinates of k are in the reciprocal axes of the conventional cell."], "caution": "Some of these results are doubtful; see the notes after them.", "structure": {"cell": {"a": 6.347, "c": 12.518}, "sites": [["Zr", "2a", 0, 0, 0], ["Zr", "4d", 0, 0.5, 0.25], ["Pd", "8i", 0.2401, 0.2401, 0.1288], ["Sb", "4c", 0, 0.5, 0], ["Sb", "4e", 0, 0, 0.2604]], "relaxed_in": "r²SCAN", "starting_structure": "a calculated one from the Open Quantum Materials Database"}, "values": {"electron_mass_mₑ": 0.84, "electron_masses_by_direction_mₑ": {"in the ab plane": 1.0, "along c": 0.62}, "electron_density_of_states_mass_mₑ": 1.1, "effective_density_of_conduction_states_at_300_K_per_cm3": 2.8e+19, "conduction_bottom_at": "zone-boundary point k = (0, 0, 1)", "distance_to_the_next_conduction_band_eV": 0.0, "hole_mass_mₑ": 0.66, "hole_masses_by_direction_mₑ": {"in the ab plane": 0.51, "along c": 1.6}, "hole_density_of_states_mass_mₑ": 2.6, "effective_density_of_valence_states_at_300_K_per_cm3": 1.1e+20, "valence_top_at": "zone-boundary point k = (0.5, 0.5, 0)", "distance_to_the_next_valence_band_eV": 0.0}, "ground_state": {"method": "r²SCAN", "program": "dft", "energy_above_hull_meV_per_atom": 0, "magnetic_order": "none"}, "notes_on_the_results": {"notes": ["HSE06 puts the valence top at Γ, so the holes' masses may differ from these.", "With spin–orbit coupling the valence top is at Γ, so the holes' masses may differ from these.", "The remaining notes are on the crystal's structure and ground state.", "Without spin–orbit coupling, a narrow gap in r²SCAN of a compound of Sb, Te, Hg or Tl can be too wide as well as too narrow."]}, "run_times": {"this_property": ["r²SCAN single point with band energies (11 atoms, 5×5×5 k-mesh, bands at 27 k-points): 27 s on 4 vCPUs (AMD EPYC).", "r²SCAN single point with band energies, 5 runs (11 atoms, 5×5×5 k-mesh): from 20 s (bands at 166 k-points) to 38 s (bands at 320 k-points) on 16 vCPUs (AMD EPYC), summing to 2.3 min.", "BoltzTraP2, band interpolation and Boltzmann transport (11 atoms, 8 bands, 651 irreducible k-points): 15 s on 4 vCPUs (AMD EPYC).", "Together these used 39 vCPU-minutes."]}}